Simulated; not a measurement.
{"formula": "GdPdP", "space_group": "P6_3/mmc", "property": "Mössbauer parameters", "of": {"nucleus": "155Gd"}, "method": {"name": "r²SCAN", "program": "dft", "known_error": "In our tests its isomer shifts missed 17 measured ones by 0.02 mm/s on average, of a range of 0.7."}, "notes": ["The parameters are for atoms at rest. Velocities are for the γ ray of 86.5 keV. The coupling is eQVzz, for the ground level's tabulated quadrupole moment Q of +1270 mb (Stone, IAEA, INDC(NDS)-0833, 2021).", "The isomer shift is against a source in SmPd₃, from the density at the nucleus by a straight line that is fitted to the measured shifts of 17 sites. Thirteen of those sites are in closely related silicides, and none is in an oxide. In our tests on three metals, Vzz was 0.4 to 1.6 times the measured one.", "Spin–orbit coupling is left out, which can move the gradients at and beside Gd. In our tests it moved some heavy elements' by next to nothing, and Bi's in Bi₂Se₃ by over half.", "The gradients are those of the magnetic state, whose order, uneven filling of the orbitals or slight distortion can give a site a gradient or an asymmetry that the structure's symmetry forbids.", "The remaining notes are on the crystal's structure and ground state.", "r²SCAN can choose the wrong magnetic order in a metal."], "caution": "The crystal's structure or ground state is in some doubt; see the notes after the results.", "structure": {"cell": {"a": 4.168, "c": 7.653}, "sites": [["Gd", "2a", 0, 0, 0], ["Pd", "2c", "1/3", "2/3", 0.25], ["P", "2d", "1/3", "2/3", 0.75]], "relaxed_in": "r²SCAN", "starting_structure": "a calculated one from the Materials Project"}, "values": {"sites": {"Gd": {"isomer_shift_mm_per_s": 0.57, "quadrupole_coupling_mm_per_s": -0.4, "Vzz_1e21_V_per_m2": -0.91, "asymmetry": 0, "Vzz_axis": "along c"}}}, "ground_state": {"method": "r²SCAN", "program": "dft", "energy_above_hull_meV_per_atom": 0, "magnetic_order": "ferromagnetic"}, "notes_on_the_results": {"notes": ["No hyperfine field is given, since in our tests at Eu and Gd its contact part was 3 to 8 times the whole measured field.", "The remaining notes are on the crystal's structure and ground state.", "Learned potentials relaxed some other structures of this formula and put them higher, and DFT didn't calculate them, so one may still be lower."]}, "run_times": {"this_property": ["r²SCAN single point with electric field gradients, 2 runs (6 atoms, spin-polarised): 27 s (2,025 k-points) and 53 s (4,400 k-points) on 16 vCPUs (AMD EPYC)."]}}